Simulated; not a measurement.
{"formula": "Rh7Ga", "space_group": "Fm-3m", "property": "plasma frequency and Fermi velocity", "method": {"name": "r²SCAN", "program": "The DFT code and BoltzTraP2 26.3.1", "known_error": "In our tests on 28 metals, its plasma frequencies missed the measured ones by 13% in the median and were mostly too high, most of all in the magnets Fe and FeSn, at 1.7 and 2.6 times the measured."}, "notes": ["BoltzTraP2 interpolated the bands from 1059 irreducible k-points. The sums over the Fermi surface are at 300 K, without spin–orbit coupling. The plasma frequency is Drude's, unscreened. All electrons are taken to have one mean free path λ, which isn't calculated. Correlations that make electrons heavier are left out."], "values": {"plasma_frequency_eV": 7.47, "rms_fermi_velocity_1e5_m_per_s": 5.54, "resistivity_times_mean_free_path_1e-16_ohm_m2": 5.15}, "structure": {"cell": {"a": 7.6}, "sites": [["Rh", "4a", 0, 0, 0], ["Rh", "24d", 0, 0.25, 0.25], ["Ga", "4b", 0.5, 0.5, 0.5]], "relaxed_in": "r²SCAN", "starting_structure": "a calculated one from the Alexandria database"}, "ground_state": {"method": "r²SCAN", "program": "dft", "energy_above_hull_meV_per_atom": 2, "magnetic_order": "none"}, "notes_on_the_results": {"notes": ["On their own k-mesh, these sums have 0.95 states per eV and atom at the Fermi level."]}, "run_times": {"this_property": ["r²SCAN single point with band energies, 3 runs (8 atoms, 432 k-points): from 9 s (bands at 35 k-points) to 15 s (bands at 72 k-points) on 4 vCPUs (AMD EPYC), summing to 36 s.", "r²SCAN single point with band energies, 6 runs (8 atoms, 432 k-points): from 8 s (bands at 320 k-points) to 24 s (bands at 1,059 k-points) on 16 vCPUs (AMD EPYC), summing to 73 s.", "BoltzTraP2, band interpolation and Boltzmann transport, 5 runs (8 atoms, 12 bands): from 9 s (72 irreducible k-points) to 30 s (1,059 irreducible k-points) on 4 vCPUs (Intel Xeon), summing to 75 s.", "Together these used 27 vCPU-minutes."]}}